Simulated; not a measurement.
{"formula": "Ti6IrBi", "space_group": "Pm-3", "property": "orbital make-up of the electronic states", "method": {"name": "r²SCAN, with Löwdin's projections of the states", "program": "our DFT code", "known_error": "In our tests on 61 crystals, our DFT code and VASP agreed within 0.05 eV on a centre and 1 point on a share nine times in ten, but another choice of orbitals often changes a share by 10 to 60% of itself, and typically moves a centre by 0.1 eV, or by 0.3 for an early metal's d and 0.7 for a metal's p."}, "notes": ["Our DFT code projects the states on free atoms' orbitals, made orthogonal by Löwdin's method, and our own script averages over energy, so counts and shares are approximate.", "A shell's centre is the mean energy of the middle 80% of its filled states, over all its element's atoms, and its marks are the means around their 10% and 90% points. Its count includes its share of the bonds, so a formally empty shell has one too.", "Energies are from the Fermi level, and states are counted down to −12 eV, or −17 for Ti 3d, Bi 6s and Bi 6p. A shell may have gaps between its marks, so its centre is a mean and needn't be a level. Weight in a distant band can pull a mark far out, and the centre too.", "Densities of states are of both spins, and are converged to about 5%, except beside narrow peaks and in dips. Those at the Fermi level are averaged over about 0.1 eV, so beside a steep edge they take in its tail.", "The rest of the states lies in shells that aren't named, such as most elements' outer s, or in no orbital, as between the atoms. Most metals' empty p shells aren't projected on, so their neighbours' counts and shares take in part of that weight.", "These states are calculated without spin–orbit coupling, which would split Bi 6p and Ir 5d."], "caution": "The crystal's structure or ground state is in some doubt; see the notes after the results.", "structure": {"cell": {"a": 5.136}, "sites": [["Ti", "6f", 0.2341, 0, 0.5], ["Ir", "1a", 0, 0, 0], ["Bi", "1b", 0.5, 0.5, 0.5]], "relaxed_in": "r²SCAN", "starting_structure": "a calculated one from the Open Quantum Materials Database"}, "values": {"filled_shells": {"Ti 3d": {"electrons_per_atom": 3.0, "centre_eV": -1.29, "lower_mark_eV": -3.7, "upper_mark_eV": -0.2}, "Ir 5d": {"electrons_per_atom": 7.9, "centre_eV": -2.99, "lower_mark_eV": -3.6, "upper_mark_eV": -1.6}, "Bi 6s": {"electrons_per_atom": 1.6, "centre_eV": -12.29, "lower_mark_eV": -12.5, "upper_mark_eV": -9.5}, "Bi 6p": {"electrons_per_atom": 3.8, "centre_eV": -4.07, "lower_mark_eV": -5.4, "upper_mark_eV": -2.0}}, "states_at_the_fermi_level_per_eV_per_atom": 1.05, "mean_states_per_eV_per_atom_in_ranges_from_the_fermi_level": {"−1.5 to 0 eV": 1.27, "−0.3 to 0 eV": 1.11, "0 to 0.3 eV": 0.75, "0 to 1.5 eV": 0.99}, "shares_at_the_fermi_level_percent": {"Ti 3d": 87, "Ir 5d": 4, "Bi 6p": 2, "the rest": 8}, "states_at_the_fermi_level_per_eV_per_atom_of_its_element": {"Ti 3d": 1.22, "Ir 5d": 0.3, "Bi 6s": 0.007, "Bi 6p": 0.13}}, "ground_state": {"method": "r²SCAN", "program": "our DFT code", "energy_above_hull_meV_per_atom": 28, "magnetic_order": "antiferromagnetic", "kind_of_order_is_decided_in_this_method": false}, "notes_on_the_results": {"notes": ["Within 1.5 eV of the Fermi level the density of states, per eV and atom and averaged over about 0.1 eV, is highest (1.93) at −0.55 eV. It stays above half of that from −1.08 to +0.03 eV. Within 1.5 eV of the Fermi level it is lowest (0.58) at the upper end of that range.", "The remaining notes are on the crystal's structure and ground state.", "The magnetic order is undecided, since the lowest states are too close to rank with confidence. Only some starts reach its moments, and DFT often gives such a metal moments that the real one lacks, so this one's may not be real."]}, "run_times": {"this_property": ["Our DFT code, r²SCAN single point with density of states (16 atoms, 175 k-points, 1,053-point k-mesh for the density of states, spin-polarised): 70 s on 16 vCPUs (AMD EPYC)."]}}